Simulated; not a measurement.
{"formula": "La3Al4Si2", "space_group": "C2/m", "property": "optical response and colour of a metal", "method": {"name": "r²SCAN", "program": "dft", "known_error": "In our tests on 21 metals, its reflectance near 633 nm missed the measured one by 4 percentage points in the median, but by 19 to 28 in copper, TiN and AuAl₂, and in an earlier test by 38 in VN."}, "notes": ["The spectrum is that of independent particles, without local fields or spin–orbit coupling. The free electrons' damping isn't calculated, but taken as 0.1 eV. The transitions between bands are smeared by 0.1 eV, and their lifetimes, which would smooth peaks and dips, are left out.", "A reflectance is a flat surface's at normal incidence, and the colour is that of its mirror reflection in daylight. They and ε are means over polarisations. The film is free-standing and has that mean ε, and the sunlight is AM1.5G. The sphere is far smaller than the wavelength, and a value for a range is a mean over photon energy. The dip is the lowest clear local minimum from 390 to 750 nm, and its place is only rough.", "r²SCAN misplaces the f levels of La, so the transitions from or to them are unreliable.", "The lowest plasmon is taken as the first energy at which ε₁ rises through zero with an ε₂ under 2, or under 5 if that zero is sharp. The strongest peak of energy loss can lie far higher. Over 8 eV ε₁ often grazes zero, so the plasmon can be many eV wide, and another zero could have counted. Its energy hasn't been tested against measurement."], "values": {"unscreened_plasma_energy_of_free_electrons_eV": 3.16, "least_unscreened_plasma_energy_over_polarisations_eV": 2.5, "polarisation_of_plasmon_and_onset": "in the direction in which the crystal conducts best", "lowest_plasmon_eV": 13.39, "interband_onset_eV": null, "reflectance_percent": {"450 nm": 44, "550 nm": 46, "633 nm": 52, "650 nm": 54}, "permittivity_at_633_nm": {"ε1": -1.6, "ε2": 16}, "dip_in_reflectance": {"wavelength_nm": 470, "reflectance_percent": 43}, "interband_ε2": {"0.5 eV": 15, "0.75 eV": 20, "1 eV": 26, "1.25 eV": 30, "1.5 eV": 32, "2 eV": 15, "3 eV": 15, "5 eV": 8.6}, "plasmonic_quality_−ε1/ε2_at_633_nm": 0.1, "colour_CIELAB": {"L*": 74, "a*": 3, "b*": 4, "C*": 5}, "sunlight_absorbed_by_an_opaque_piece_percent": 47, "daylight_through_a_10_nm_film_percent": 31, "width_of_hyperbolic_range_eV": 0.0, "absorption_of_a_small_sphere_in_water_um2_per_um3": {"400 to 700 nm": 16, "700 to 1350 nm": 4.4}, "mean_interband_ε2_from_800_to_2500_nm": 25}, "structure": {"cell": {"a": 11.644, "b": 4.304, "c": 8.703, "beta": 98.92}, "sites": [["La", "2a", 0, 0, 0], ["La", "4i", 0.3324, 0, 0.3359], ["Al", "4i", 0.0522, 0, 0.3826], ["Al", "4i", 0.2757, 0, 0.9386], ["Si", "4i", 0.3879, 0, 0.721]], "relaxed_in": "r²SCAN", "starting_structure": "a calculated one from the Alexandria database"}, "ground_state": {"method": "r²SCAN", "program": "dft", "energy_above_hull_meV_per_atom": 10, "magnetic_order": "none"}, "notes_on_the_results": {"notes": ["The free electrons' plasma energy is 3.16 eV (3.4 along b, 3.4 at 33° from c and 2.5 at 42° from a). The plasmon is given for light polarised in the direction in which the crystal conducts best. That polarisation's ε₁ first rises through zero at 0.60 eV, but with an ε₂ of 22 that is too damped to count as a plasmon. The lowest zero that is sharp, or has little loss, is the plasmon at 13.39 eV.", "Up to 8 eV, the mean ε₂ of the transitions between bands has a local peak of 32 at 1.4 eV. For light polarised in the direction in which the crystal conducts best, the ε₂ of the transitions between bands is already over 1 at 0.3 eV, the lowest energy that is looked at, so no onset is given. A clear window, in which it stays under 1 just above the plasmon, is looked for only where the plasmon lies under 5 eV.", "At 633 nm, depending on the polarisation, the reflectance runs from 51 to 55%, a contrast of 4 points.", "The absorption of a small sphere of it in water has no strong, clear peak between 0.5 and 5 eV, but rises to 61 μm² per μm³ by 5 eV. The sphere's plasmon needs ε₁ near −3.5 and a small ε₂.", "From 3.19 eV to 4.38 eV, ε₁ is negative for one polarisation and positive for another, and that is the widest of several such stretches. But to count as hyperbolic it has to be larger in size than ε₂ in both, and no such range is 0.05 eV wide. Within that stretch it comes nearest at 3.45 eV, where ε is −3.7 + 15i at 32° from c and 2.8 + 11i at 41° from a."]}, "run_times": {"this_property": ["r²SCAN single point with independent-particle optics (9 atoms, 300 k-points, 124 bands, k·p interpolation between the k-points): 1.9 min on 4 vCPUs (AMD EPYC)."]}}